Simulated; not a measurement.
{"formula": "Zr6GaSn", "space_group": "Pm-3", "property": "magnetic moments under pressure", "method": {"name": "r²SCAN, from cells of slightly less and more volume with the shape and atoms relaxed, at 0 K", "program": "dft", "known_error": "In our tests of r²SCAN on three strongly magnetic metals, the net moment's fall with pressure was within 12% of the measured one in two of them, but three times too small in YFe₂, and in 29 crystals whose d ln m/d ln V was 1 or more, another meta-GGA found no magnetic order in half, and typically differed by a factor of two in the rest."}, "notes": ["The values leave out spin–orbit coupling."], "caution": "The crystal's structure or ground state is in some doubt; see the notes after the results.", "structure": {"cell": {"a": 5.57}, "sites": [["Zr", "6f", 0.2459, 0, 0.5], ["Ga", "1a", 0, 0, 0], ["Sn", "1b", 0.5, 0.5, 0.5]], "relaxed_in": "r²SCAN", "starting_structure": "a calculated one from the Alexandria database"}, "values": {"log_moment_slope_with_log_volume": -0.37, "hydrostatic_bulk_modulus_GPa": 105}, "ground_state": {"method": "r²SCAN", "program": "dft", "energy_above_hull_meV_per_atom": 66, "magnetic_order": "ferromagnetic"}, "notes_on_the_results": {"notes": ["With 2% less and more volume (steps of 0.02 in ln V), and the shape and atoms relaxed, in the same magnetic order, the pressure changes by +2.18 and −2.01 GPa, which is a bulk modulus of 105 GPa.", "The integral of the spin density's size, which is 0.19 μB per atom, changes by +0.90% when squeezed and by −0.57% when stretched, so d ln m/d ln V is −0.37. The net moment changes by +0.021 and −0.017 μB per formula unit.", "The remaining notes are on the crystal's structure and ground state.", "DFT often gives a metal weak moments that the real one lacks, so this one's may not be real."]}, "run_times": {"this_property": ["r²SCAN relaxation in a fixed cell, 3 runs (8 atoms, 500 k-points, spin-polarised, 3 steps): 14 to 20 s each on 16 vCPUs (AMD EPYC), summing to 52 s."]}}